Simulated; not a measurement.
{"formula": "Rb3NaCa2F9", "space_group": "P-3m1", "property": "band gap", "method": {"name": "HSE06, without phonons or spin–orbit coupling", "program": "dft", "known_error": "In our tests HSE06 and r²SCAN disagreed on which magnets are half-metals, as on Co₂MnSi and Co₂FeSi, and we have no test of one spin's gap against measurement."}, "notes": ["HSE06 exaggerates a metal's splitting of the spins, and can make a half-metal of one that really has no such gap, or no moments.", "The calculation keeps the crystal's symmetry, so it could miss a gap that needs orbitals or charges to order, or atoms to pair.", "The remaining notes are on the crystal's structure and ground state.", "r²SCAN can give a metal moments that are too large, or that the real one lacks, and can choose the wrong order."], "caution": "The crystal's structure or ground state is in some doubt; see the notes after the results.", "structure": {"cell": {"a": 6.251, "c": 7.758}, "sites": [["Rb", "1a", 0, 0, 0], ["Rb", "2d", "1/3", "2/3", 0.3471], ["Na", "1b", 0, 0, 0.5], ["Ca", "2d", "1/3", "2/3", 0.8359], ["F", "3e", 0.5, 0, 0], ["F", "6i", 0.1681, 0.8319, 0.6666]], "relaxed_in": "r²SCAN", "starting_structure": "a calculated one from the Alexandria database"}, "values": {"band_gap_eV": 0.0, "gap_of_one_spin_eV": 8.97, "sizes_of_the_largest_moments_within_atomic_spheres_μB": {"F": 0.17}}, "ground_state": {"method": "r²SCAN", "program": "dft", "energy_above_hull_meV_per_atom": 59, "band_gap_eV": 0.0, "magnetic_order": "ferromagnetic", "kind_of_order_is_decided_in_this_method": false}, "notes_on_the_results": {"notes": ["It is a half-metal in HSE06: the majority spin has a gap of 8.97 eV, with the Fermi level about 0.7 eV above the gap's lower edge.", "In r²SCAN it is a half-metal too.", "The remaining notes are on the crystal's structure and ground state.", "The magnetic order is undecided, since the lowest states are too close to rank with confidence.", "The ground state's Fermi level lies less than 0.1 eV below a gap of about 7.5 eV, with 1 hole between them for every 15 atoms. The crystal's carriers and moments are those of holes in its anions' p bands. A functional without exact exchange spreads such holes too far, and so can a hybrid on the same symmetric structure. A real crystal would probably trap them, on single anions or in bonds between two, and not be a magnetic metal."]}, "run_times": {"this_property": ["HSE06 single point with band energies (15 atoms, 72 k-points, bands at 2 k-points, spin-polarised): 47 s on 16 vCPUs (AMD EPYC)."]}}